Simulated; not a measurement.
{"material": "amorphous Nb₀.₆Sc₀.₄O₁.₈N₀.₂ on InAs", "family": "amorphous insulators on silicon, germanium and other cubic channels", "design": {"channel": "InAs", "host": "Nb", "guest": "Sc", "share": 0.4, "nitrogen": 0.1}, "what": "one periodic stack of amorphous Nb₀.₆Sc₀.₄O₁.₈N₀.₂ and InAs(001), with two interfaces", "formula": "In48Nb30Sc20As40N12O99", "method": "A stack is periodic, with two abrupt interfaces on InAs(001), and has no native oxide, interlayer, hydrogen or fixed charge. Both of the channel's faces end in In. The insulator has just enough extra anions to take the electrons of the faces' cut bonds. The insulator was melted and quenched between the faces by the learned potential PET-MAD, with every mass set to 25 u, under restraints that keep the channel whole, its back bonds free of anions, the anions apart and the film unpolarised. Then r²SCAN relaxed it for up to about eight steps at one k-point, with the channel's inner planes held, and lined up the two sides by the potentials at their atoms. The insulator's edges are medians over 6 cells of the glass alone, which PET-MAD quenched and r²SCAN relaxed. They are from PBE0 with 1/ε∞ of exact exchange, in one snapshot of PET-MAD's zero-point and 300 K vibrations. The channel's edges are HSE06's at r²SCAN's lattice, with the valence edge raised as spin–orbit coupling raises r²SCAN's. The code is our DFT code, but for the channel's lattice and spin–orbit shift and the glass's ε∞, which are VASP's.", "check_against_measurements": {"summary": "This method failed its check, against internal photoemission from one group on 12 channels and photoemission from seven groups on silicon. Between channels, a change in the insulator's conduction edge over the channel's valence edge was 0.68 eV off (root mean square), where 0.5 was allowed and predicting no change gives 0.70. A change of insulator was 0.69 eV off for electrons, against 0.64, and 0.87 for holes, against 0.92. Without silica, both were about twice as far off as predicting no change. Against internal photoemission, the conduction edges of insulators other than silica lay 0.5 eV too low on silicon, on average, and 0.5 eV too high on germanium. Barriers for holes were 0.7 eV too high on average, and Al₂O₃'s and HfO₂'s on silicon 0.9 to 2.3 eV too high. Nine of the alloy channels weren't compared, SiGe among them. The channel's gap, which the barrier for electrons subtracts, is unchecked, as are the density, the permittivity and the bonds.", "properties": {}}, "caveats": ["The potential feels no long-range field, and it sets where the ions near the interface end up, and so the interface's dipole. Melting eight pairs again in r²SCAN moved their mean barriers by up to 0.7 eV, and the standard errors leave that out.", "A stack has a gap if r²SCAN gives it over 0.3 eV at its one k-point. The others are averaged in, and the mean is unsound if they are the majority.", "By our own rule, a cell is partly crystallised if its cations' strongest Bragg peak is over half a perfect crystal's. Glassy ones have 0.15 to 0.4 of it, and some lie between.", "The hybrid's gaps of these glasses can miss those of real films by about 2 eV either way. Silica's is 9.9 eV against a measured 8.9 (Afanas'ev and Stesmans, 2000)."], "this_stack": {"electron_barrier_ev": 1.655, "hole_barrier_ev": 2.879, "r2scan_gap_at_one_k_point_ev": 0.591}, "mean_of_all_stacks": {"electron_barrier_ev": 2.136, "hole_barrier_ev": 2.397, "percent_with_a_gap": 100.0}, "partly_crystallised": false, "strongest_bragg_peak_of_the_cations": 0.271, "mean_atom_of_the_channel_faces": {"bonds_to_insulator_anions": 2.312, "bonds_to_insulator_cations": 0.125, "bonds_along_the_face": 0.0, "share_with_under_four_bonds": 0.062}, "largest_force_left_ev_angstrom": 0.574, "quench_ps": 13.8, "structure_from_learned_potential": {"lattice_angstrom": [[12.219, 0.0, 0.0], [0.0, 12.219, 0.0], [0.0, 0.0, 36.175]], "sites_fractional": [["In", 0.9848, 0.9552, 0.4185], ["In", 0.2236, 0.2398, 0.436], ["In", 0.001, 0.5066, 0.4189], ["In", 0.2449, 0.7043, 0.4363], ["In", 0.4964, 0.9975, 0.4257], ["In", 0.7929, 0.2576, 0.4151], ["In", 0.5494, 0.5279, 0.4324], ["In", 0.7381, 0.7484, 0.4093], ["As", 0.1349, 0.3744, 0.3834], ["As", 0.359, 0.1256, 0.388], ["As", 0.141, 0.8518, 0.3845], ["As", 0.3868, 0.6177, 0.3874], ["As", 0.6291, 0.3726, 0.3854], ["As", 0.8965, 0.1138, 0.3761], ["As", 0.6121, 0.8871, 0.3756], ["As", 0.8738, 0.6204, 0.3758], ["In", 0.0107, 0.2569, 0.3371], ["In", 0.2473, 0.997, 0.3406], ["In", 0.0055, 0.7528, 0.3376], ["In", 0.257, 0.5025, 0.3398], ["In", 0.4931, 0.2458, 0.3415], ["In", 0.7515, 0.0031, 0.3364], ["In", 0.4921, 0.7468, 0.3383], ["In", 0.744, 0.4917, 0.337], ["As", 0.125, 0.125, 0.2955], ["As", 0.375, 0.375, 0.2955], ["As", 0.125, 0.625, 0.2955], ["As", 0.375, 0.875, 0.2955], ["As", 0.625, 0.125, 0.2955], ["As", 0.875, 0.375, 0.2955], ["As", 0.625, 0.625, 0.2955], ["As", 0.875, 0.875, 0.2955], ["In", 0.0, 0.0, 0.2533], ["In", 0.25, 0.25, 0.2533], ["In", 0.0, 0.5, 0.2533], ["In", 0.25, 0.75, 0.2533], ["In", 0.5, 0.0, 0.2533], ["In", 0.75, 0.25, 0.2533], ["In", 0.5, 0.5, 0.2533], ["In", 0.75, 0.75, 0.2533], ["As", 0.125, 0.375, 0.2111], ["As", 0.375, 0.125, 0.2111], ["As", 0.125, 0.875, 0.2111], ["As", 0.375, 0.625, 0.2111], ["As", 0.625, 0.375, 0.2111], ["As", 0.875, 0.125, 0.2111], ["As", 0.625, 0.875, 0.2111], ["As", 0.875, 0.625, 0.2111], ["In", 0.0, 0.25, 0.1689], ["In", 0.25, 0.0, 0.1689], ["In", 0.0, 0.75, 0.1689], ["In", 0.25, 0.5, 0.1689], ["In", 0.5, 0.25, 0.1689], ["In", 0.75, 0.0, 0.1689], ["In", 0.5, 0.75, 0.1689], ["In", 0.75, 0.5, 0.1689], ["As", 0.125, 0.125, 0.1267], ["As", 0.375, 0.375, 0.1267], ["As", 0.125, 0.625, 0.1267], ["As", 0.375, 0.875, 0.1267], ["As", 0.625, 0.125, 0.1267], ["As", 0.875, 0.375, 0.1267], ["As", 0.625, 0.625, 0.1267], ["As", 0.875, 0.875, 0.1267], ["In", 0.9909, 0.0147, 0.0842], ["In", 0.2461, 0.2522, 0.0842], ["In", 0.994, 0.4995, 0.0847], ["In", 0.2551, 0.7469, 0.0867], ["In", 0.4928, 0.0081, 0.084], ["In", 0.7553, 0.2488, 0.0826], ["In", 0.4919, 0.5075, 0.0835], ["In", 0.7439, 0.7561, 0.0853], ["As", 0.1191, 0.3814, 0.0414], ["As", 0.3482, 0.1085, 0.0411], ["As", 0.1263, 0.8782, 0.0493], ["As", 0.3772, 0.6451, 0.0388], ["As", 0.6247, 0.3807, 0.0409], ["As", 0.884, 0.1395, 0.0342], ["As", 0.6285, 0.8889, 0.0415], ["As", 0.8553, 0.618, 0.0425], ["In", 0.0308, 0.254, 0.9882], ["In", 0.2326, 0.936, 0.9905], ["In", 0.993, 0.7537, 0.0135], ["In", 0.2305, 0.5288, 0.0035], ["In", 0.4666, 0.2632, 0.0144], ["In", 0.7792, 0.9793, 0.999], ["In", 0.5055, 0.7796, 0.9945], ["In", 0.6849, 0.5539, 0.0018], ["N", 0.8629, 0.6357, 0.5801], ["O", 0.374, 0.1821, 0.678], ["O", 0.2138, 0.716, 0.9055], ["O", 0.92, 0.2569, 0.5147], ["O", 0.864, 0.0145, 0.6716], ["Sc", 0.4165, 0.0339, 0.943], ["O", 0.3001, 0.9723, 0.5443], ["O", 0.0191, 0.0983, 0.9498], ["Nb", 0.918, 0.9744, 0.5661], ["O", 0.5675, 0.2236, 0.7399], ["O", 0.7276, 0.81, 0.884], ["O", 0.6417, 0.8203, 0.6561], ["O", 0.3959, 0.9039, 0.9774], ["O", 0.5994, 0.0903, 0.6687], ["Nb", 0.127, 0.8297, 0.7414], ["O", 0.1871, 0.2827, 0.8062], ["O", 0.0574, 0.4337, 0.4705], ["Nb", 0.3594, 0.4482, 0.5007], ["O", 0.333, 0.0557, 0.7922], ["O", 0.3987, 0.5034, 0.7615], ["O", 0.5884, 0.6513, 0.7941], ["O", 0.643, 0.5865, 0.5527], ["Sc", 0.8846, 0.6777, 0.7082], ["O", 0.7895, 0.0009, 0.9399], ["Nb", 0.3174, 0.3138, 0.9478], ["O", 0.297, 0.8712, 0.7274], ["Nb", 0.4299, 0.057, 0.5594], ["O", 0.1324, 0.4182, 0.8741], ["O", 0.7069, 0.793, 0.5193], ["O", 0.428, 0.1989, 0.9557], ["O", 0.3316, 0.2626, 0.7536], ["O", 0.794, 0.479, 0.5076], ["O", 0.3379, 0.3018, 0.4758], ["N", 0.2869, 0.5589, 0.4757], ["O", 0.6486, 0.21, 0.5149], ["O", 0.5088, 0.422, 0.4773], ["O", 0.0671, 0.9942, 0.8872], ["N", 0.4255, 0.9386, 0.6634], ["Nb", 0.1067, 0.9502, 0.8383], ["Nb", 0.9828, 0.9299, 0.6638], ["O", 0.3155, 0.7216, 0.6584], ["Sc", 0.6709, 0.6825, 0.6229], ["O", 0.3385, 0.7234, 0.5686], ["O", 0.9925, 0.9409, 0.4785], ["O", 0.7439, 0.6594, 0.6807], ["O", 0.8783, 0.3809, 0.443], ["Nb", 0.5051, 0.6276, 0.5637], ["O", 0.5392, 0.0497, 0.6004], ["Nb", 0.0964, 0.7297, 0.9315], ["Sc", 0.8648, 0.6959, 0.8837], ["Nb", 0.1228, 0.5404, 0.7311], ["O", 0.1626, 0.8838, 0.7855], ["O", 0.1097, 0.2168, 0.8796], ["Nb", 0.4678, 0.6456, 0.7654], ["Nb", 0.2879, 0.4053, 0.7801], ["O", 0.2063, 0.3973, 0.7254], ["O", 0.1067, 0.8704, 0.9555], ["O", 0.1002, 0.6747, 0.6085], ["O", 0.7209, 0.0898, 0.7786], ["O", 0.9785, 0.8641, 0.8248], ["O", 0.9397, 0.7873, 0.6697], ["O", 0.8177, 0.1397, 0.4613], ["O", 0.3311, 0.0838, 0.6052], ["O", 0.5271, 0.6136, 0.6156], ["O", 0.4479, 0.8775, 0.4657], ["N", 0.6257, 0.6785, 0.4498], ["Nb", 0.8608, 0.7958, 0.7951], ["N", 0.5802, 0.6387, 0.9683], ["O", 0.216, 0.8672, 0.6094], ["O", 0.0881, 0.642, 0.4569], ["O", 0.9752, 0.5508, 0.7302], ["O", 0.0868, 0.9355, 0.7034], ["Sc", 0.9525, 0.9429, 0.9368], ["Nb", 0.6403, 0.0173, 0.8133], ["O", 0.7022, 0.933, 0.7098], ["Sc", 0.9918, 0.1116, 0.496], ["O", 0.5263, 0.9618, 0.5341], ["N", 0.824, 0.6888, 0.8266], ["O", 0.5663, 0.127, 0.4575], ["O", 0.4273, 0.5034, 0.5451], ["O", 0.3468, 0.3884, 0.8267], ["O", 0.5957, 0.8506, 0.9407], ["O", 0.5128, 0.1191, 0.8257], ["O", 0.1799, 0.6832, 0.7322], ["O", 0.2705, 0.538, 0.6127], ["N", 0.8105, 0.0108, 0.5276], ["O", 0.0914, 0.0748, 0.8123], ["Sc", 0.1848, 0.006, 0.5851], ["N", 0.186, 0.2383, 0.9544], ["Sc", 0.4642, 0.17, 0.7737], ["Nb", 0.2571, 0.2577, 0.7011], ["Nb", 0.1393, 0.1197, 0.918], ["O", 0.7305, 0.877, 0.8046], ["O", 0.8979, 0.7201, 0.4947], ["Nb", 0.704, 0.0903, 0.4904], ["O", 0.4801, 0.0065, 0.8937], ["O", 0.9673, 0.8012, 0.9068], ["O", 0.2218, 0.8019, 0.4847], ["O", 0.1718, 0.5075, 0.7818], ["O", 0.1006, 0.6586, 0.5339], ["N", 0.3073, 0.158, 0.8704], ["Nb", 0.3858, 0.044, 0.8519], ["Sc", 0.8309, 0.8697, 0.4863], ["O", 0.2625, 0.9386, 0.8496], ["O", 0.0054, 0.5946, 0.909], ["O", 0.2034, 0.3204, 0.6552], ["N", 0.5022, 0.6988, 0.7129], ["Sc", 0.6643, 0.906, 0.5615], ["O", 0.2042, 0.47, 0.9482], ["Sc", 0.6344, 0.7576, 0.8352], ["O", 0.3636, 0.3911, 0.9903], ["O", 0.7895, 0.9484, 0.6011], ["Nb", 0.3907, 0.8152, 0.6915], ["O", 0.9715, 0.8488, 0.5489], ["O", 0.6091, 0.7814, 0.5855], ["Sc", 0.5063, 0.2507, 0.4879], ["O", 0.5225, 0.894, 0.821], ["O", 0.045, 0.0631, 0.5508], ["Sc", 0.4126, 0.9034, 0.7761], ["O", 0.7011, 0.0384, 0.8586], ["O", 0.1022, 0.1581, 0.4631], ["Sc", 0.0522, 0.7797, 0.4967], ["Nb", 0.6334, 0.7039, 0.9214], ["Nb", 0.2363, 0.3022, 0.8588], ["O", 0.103, 0.6522, 0.9791], ["O", 0.5591, 0.677, 0.8781], ["Sc", 0.7852, 0.6355, 0.5274], ["Nb", 0.1362, 0.5364, 0.5009], ["Nb", 0.5784, 0.7925, 0.4831], ["O", 0.1349, 0.539, 0.6774], ["N", 0.4868, 0.7256, 0.5172], ["O", 0.9017, 0.8679, 0.9839], ["O", 0.1665, 0.1577, 0.7211], ["O", 0.8473, 0.86, 0.4312], ["O", 0.3716, 0.7383, 0.7857], ["Sc", 0.1999, 0.1426, 0.7779], ["O", 0.9865, 0.3681, 0.945], ["N", 0.5173, 0.8111, 0.7331], ["Nb", 0.9117, 0.394, 0.496], ["O", 0.2199, 0.4317, 0.5274], ["O", 0.0279, 0.9775, 0.6163], ["O", 0.4311, 0.1834, 0.5337], ["Nb", 0.2491, 0.7195, 0.6098], ["O", 0.0344, 0.4605, 0.6081], ["Nb", 0.0769, 0.4615, 0.9198], ["Nb", 0.4545, 0.075, 0.6467], ["Nb", 0.1641, 0.4615, 0.6349], ["O", 0.7673, 0.6274, 0.9202], ["Sc", 0.7091, 0.972, 0.6525], ["Sc", 0.352, 0.8326, 0.5145], ["Sc", 0.674, 0.9544, 0.9054], ["Nb", 0.0016, 0.5896, 0.5757], ["O", 0.3321, 0.358, 0.8983], ["O", 0.9849, 0.7777, 0.7519], ["O", 0.2566, 0.0291, 0.9382], ["O", 0.5232, 0.0182, 0.7584], ["O", 0.9986, 0.4839, 0.5335], ["O", 0.6696, 0.9402, 0.4717], ["Nb", 0.6638, 0.7841, 0.7083], ["O", 0.7797, 0.7477, 0.7444], ["Sc", 0.6425, 0.0918, 0.7285]]}, "structure_after_r2scan": {"lattice_angstrom": [[12.219, 0.0, 0.0], [0.0, 12.219, 0.0], [0.0, 0.0, 36.175]], "sites_fractional": [["In", 0.9898, 0.9587, 0.4163], ["In", 0.2243, 0.2439, 0.4353], ["In", 0.0071, 0.5085, 0.4177], ["In", 0.2469, 0.7061, 0.4345], ["In", 0.498, 0.0002, 0.4251], ["In", 0.7941, 0.2542, 0.4149], ["In", 0.5543, 0.5278, 0.4314], ["In", 0.7395, 0.7497, 0.4068], ["As", 0.1387, 0.3763, 0.3821], ["As", 0.3591, 0.1263, 0.3876], ["As", 0.1443, 0.851, 0.3833], ["As", 0.3895, 0.6167, 0.387], ["As", 0.6307, 0.3701, 0.3856], ["As", 0.8975, 0.1144, 0.3749], ["As", 0.6112, 0.8893, 0.3748], ["As", 0.8751, 0.6186, 0.3753], ["In", 0.012, 0.2587, 0.3369], ["In", 0.2488, 0.9977, 0.3402], ["In", 0.0052, 0.7527, 0.3375], ["In", 0.2592, 0.505, 0.3393], ["In", 0.493, 0.2453, 0.3417], ["In", 0.7519, 0.0035, 0.3362], ["In", 0.4922, 0.7471, 0.3382], ["In", 0.7437, 0.4907, 0.337], ["As", 0.125, 0.125, 0.2955], ["As", 0.375, 0.375, 0.2955], ["As", 0.125, 0.625, 0.2955], ["As", 0.375, 0.875, 0.2955], ["As", 0.625, 0.125, 0.2955], ["As", 0.875, 0.375, 0.2955], ["As", 0.625, 0.625, 0.2955], ["As", 0.875, 0.875, 0.2955], ["In", 0.0, 0.0, 0.2533], ["In", 0.25, 0.25, 0.2533], ["In", 0.0, 0.5, 0.2533], ["In", 0.25, 0.75, 0.2533], ["In", 0.5, 0.0, 0.2533], ["In", 0.75, 0.25, 0.2533], ["In", 0.5, 0.5, 0.2533], ["In", 0.75, 0.75, 0.2533], ["As", 0.125, 0.375, 0.2111], ["As", 0.375, 0.125, 0.2111], ["As", 0.125, 0.875, 0.2111], ["As", 0.375, 0.625, 0.2111], ["As", 0.625, 0.375, 0.2111], ["As", 0.875, 0.125, 0.2111], ["As", 0.625, 0.875, 0.2111], ["As", 0.875, 0.625, 0.2111], ["In", 0.0, 0.25, 0.1689], ["In", 0.25, 0.0, 0.1689], ["In", 0.0, 0.75, 0.1689], ["In", 0.25, 0.5, 0.1689], ["In", 0.5, 0.25, 0.1689], ["In", 0.75, 0.0, 0.1689], ["In", 0.5, 0.75, 0.1689], ["In", 0.75, 0.5, 0.1689], ["As", 0.125, 0.125, 0.1267], ["As", 0.375, 0.375, 0.1267], ["As", 0.125, 0.625, 0.1267], ["As", 0.375, 0.875, 0.1267], ["As", 0.625, 0.125, 0.1267], ["As", 0.875, 0.375, 0.1267], ["As", 0.625, 0.625, 0.1267], ["As", 0.875, 0.875, 0.1267], ["In", 0.9918, 0.0125, 0.0838], ["In", 0.2461, 0.2519, 0.0841], ["In", 0.9891, 0.5065, 0.0842], ["In", 0.2542, 0.747, 0.0866], ["In", 0.4967, 0.0043, 0.084], ["In", 0.7474, 0.2539, 0.0823], ["In", 0.5047, 0.4951, 0.0828], ["In", 0.752, 0.7467, 0.0834], ["As", 0.1133, 0.3765, 0.043], ["As", 0.3477, 0.1035, 0.0424], ["As", 0.1285, 0.8791, 0.0484], ["As", 0.3732, 0.6289, 0.0416], ["As", 0.6354, 0.383, 0.0373], ["As", 0.8821, 0.1367, 0.035], ["As", 0.6287, 0.8812, 0.0409], ["As", 0.8489, 0.6034, 0.0402], ["In", 0.0332, 0.2408, 0.9904], ["In", 0.2336, 0.9363, 0.989], ["In", 0.9913, 0.7437, 0.0179], ["In", 0.2271, 0.5171, 0.0038], ["In", 0.4746, 0.2577, 0.0204], ["In", 0.7828, 0.9729, 0.9989], ["In", 0.487, 0.7678, 0.0008], ["In", 0.689, 0.5497, 0.9726], ["N", 0.8586, 0.6336, 0.578], ["O", 0.3757, 0.1841, 0.6817], ["O", 0.2079, 0.6913, 0.9075], ["O", 0.9228, 0.2559, 0.5128], ["O", 0.8669, 0.0369, 0.6679], ["Sc", 0.4368, 0.01, 0.9392], ["O", 0.3157, 0.9742, 0.5432], ["O", 0.0209, 0.0862, 0.9523], ["Nb", 0.9274, 0.9736, 0.5637], ["O", 0.5854, 0.2332, 0.7326], ["O", 0.7278, 0.8363, 0.8784], ["O", 0.6577, 0.8232, 0.6506], ["O", 0.3926, 0.8943, 0.9774], ["O", 0.6035, 0.0924, 0.6666], ["Nb", 0.1337, 0.8478, 0.7372], ["O", 0.182, 0.3161, 0.8037], ["O", 0.0656, 0.4311, 0.4689], ["Nb", 0.3634, 0.4522, 0.4999], ["O", 0.3489, 0.0559, 0.7811], ["O", 0.4062, 0.5159, 0.7625], ["O", 0.5946, 0.6675, 0.7897], ["O", 0.644, 0.579, 0.5387], ["Sc", 0.8965, 0.6903, 0.706], ["O", 0.7998, 0.9971, 0.9399], ["Nb", 0.3254, 0.2893, 0.9518], ["O", 0.3006, 0.8789, 0.7203], ["Nb", 0.4389, 0.0704, 0.5588], ["O", 0.1204, 0.4112, 0.8755], ["O", 0.7167, 0.7908, 0.515], ["O", 0.4318, 0.1758, 0.9566], ["O", 0.342, 0.2835, 0.7556], ["O", 0.8, 0.4784, 0.5], ["O", 0.3399, 0.3059, 0.4737], ["N", 0.2914, 0.5628, 0.4748], ["O", 0.6511, 0.2155, 0.5129], ["O", 0.512, 0.4244, 0.4764], ["O", 0.0695, 0.9928, 0.886], ["N", 0.4351, 0.941, 0.6571], ["Nb", 0.1099, 0.9617, 0.8361], ["Nb", 0.9851, 0.9492, 0.6612], ["O", 0.3224, 0.7233, 0.6528], ["Sc", 0.7, 0.6808, 0.6198], ["O", 0.3389, 0.7231, 0.5661], ["O", 0.9954, 0.9408, 0.4757], ["O", 0.7598, 0.6638, 0.6766], ["O", 0.8897, 0.3749, 0.4396], ["Nb", 0.5245, 0.6276, 0.561], ["O", 0.5375, 0.0894, 0.6003], ["Nb", 0.0935, 0.717, 0.9337], ["Sc", 0.8504, 0.7115, 0.883], ["Nb", 0.1265, 0.5559, 0.7298], ["O", 0.1645, 0.8981, 0.7817], ["O", 0.143, 0.207, 0.8837], ["Nb", 0.4745, 0.6565, 0.761], ["Nb", 0.286, 0.4275, 0.7823], ["O", 0.2147, 0.4169, 0.7257], ["O", 0.1126, 0.8638, 0.9541], ["O", 0.0963, 0.6743, 0.6057], ["O", 0.7429, 0.1038, 0.7734], ["O", 0.9822, 0.8776, 0.8204], ["O", 0.9388, 0.8084, 0.6669], ["O", 0.8163, 0.1361, 0.4605], ["O", 0.3311, 0.0882, 0.6039], ["O", 0.5666, 0.595, 0.6105], ["O", 0.4494, 0.8808, 0.4649], ["N", 0.6278, 0.6788, 0.4474], ["Nb", 0.8651, 0.8074, 0.792], ["N", 0.5486, 0.674, 0.958], ["O", 0.2137, 0.8668, 0.6052], ["O", 0.0918, 0.6397, 0.4545], ["O", 0.9789, 0.5637, 0.7308], ["O", 0.0902, 0.9554, 0.6999], ["Sc", 0.9581, 0.9332, 0.9385], ["Nb", 0.6552, 0.0376, 0.8071], ["O", 0.7138, 0.9366, 0.7047], ["Sc", 0.9925, 0.1112, 0.4935], ["O", 0.5517, 0.9861, 0.5364], ["N", 0.8284, 0.7025, 0.8237], ["O", 0.5672, 0.1277, 0.4569], ["O", 0.4295, 0.5122, 0.5432], ["O", 0.3365, 0.4261, 0.8306], ["O", 0.578, 0.903, 0.9313], ["O", 0.5284, 0.1361, 0.8158], ["O", 0.1809, 0.6983, 0.7255], ["O", 0.2676, 0.5386, 0.6117], ["N", 0.817, 0.0102, 0.5257], ["O", 0.0967, 0.09, 0.8126], ["Sc", 0.1947, 0.0092, 0.5825], ["N", 0.1919, 0.2188, 0.9605], ["Sc", 0.4763, 0.1787, 0.7642], ["Nb", 0.2629, 0.2713, 0.7046], ["Nb", 0.1437, 0.1062, 0.9212], ["O", 0.7345, 0.8913, 0.7999], ["O", 0.903, 0.7212, 0.4898], ["Nb", 0.7034, 0.091, 0.491], ["O", 0.4693, 0.0393, 0.8855], ["O", 0.9679, 0.7949, 0.907], ["O", 0.2233, 0.8026, 0.4828], ["O", 0.1772, 0.5372, 0.7804], ["O", 0.1038, 0.658, 0.5321], ["N", 0.3143, 0.1802, 0.8424], ["Nb", 0.396, 0.0543, 0.8407], ["Sc", 0.8349, 0.8727, 0.4819], ["O", 0.2659, 0.9546, 0.8444], ["O", 0.9952, 0.5851, 0.9158], ["O", 0.2049, 0.3289, 0.658], ["N", 0.5128, 0.7036, 0.7073], ["Sc", 0.6797, 0.8974, 0.5573], ["O", 0.1986, 0.4573, 0.9495], ["Sc", 0.6308, 0.7796, 0.8306], ["O", 0.365, 0.3753, 0.9923], ["O", 0.7969, 0.9451, 0.598], ["Nb", 0.397, 0.821, 0.6857], ["O", 0.9785, 0.8469, 0.5463], ["O", 0.6218, 0.7701, 0.581], ["Sc", 0.5087, 0.2547, 0.486], ["O", 0.5259, 0.9169, 0.8159], ["O", 0.0511, 0.0619, 0.5466], ["Sc", 0.4301, 0.915, 0.7682], ["O", 0.7129, 0.0628, 0.8527], ["O", 0.1006, 0.1566, 0.4593], ["Sc", 0.0553, 0.7806, 0.4949], ["Nb", 0.6083, 0.7454, 0.9172], ["Nb", 0.2433, 0.3182, 0.8581], ["O", 0.1071, 0.6486, 0.9825], ["O", 0.5446, 0.7147, 0.8719], ["Sc", 0.7927, 0.6328, 0.5213], ["Nb", 0.1415, 0.5371, 0.4992], ["Nb", 0.5814, 0.7945, 0.4802], ["O", 0.125, 0.5446, 0.6751], ["N", 0.4949, 0.7373, 0.5171], ["O", 0.9061, 0.8598, 0.9857], ["O", 0.173, 0.1778, 0.7266], ["O", 0.8485, 0.8652, 0.4272], ["O", 0.3797, 0.7535, 0.7801], ["Sc", 0.2196, 0.164, 0.7852], ["O", 0.9862, 0.3503, 0.9466], ["N", 0.5238, 0.8169, 0.7258], ["Nb", 0.9188, 0.3914, 0.4926], ["O", 0.2223, 0.4327, 0.526], ["O", 0.0314, 0.9885, 0.6131], ["O", 0.4308, 0.1943, 0.5322], ["Nb", 0.2483, 0.7186, 0.6063], ["O", 0.0333, 0.4588, 0.6055], ["Nb", 0.0702, 0.451, 0.9223], ["Nb", 0.4567, 0.087, 0.6467], ["Nb", 0.1606, 0.4632, 0.6344], ["O", 0.7415, 0.6591, 0.9186], ["Sc", 0.7171, 0.9783, 0.649], ["Sc", 0.3529, 0.8318, 0.5137], ["Sc", 0.6923, 0.981, 0.9003], ["Nb", 0.9999, 0.5882, 0.5739], ["O", 0.3313, 0.3355, 0.9009], ["O", 0.9912, 0.7934, 0.7478], ["O", 0.268, 0.0214, 0.9337], ["O", 0.546, 0.0273, 0.7513], ["O", 0.9972, 0.4882, 0.5303], ["O", 0.6699, 0.9412, 0.4705], ["Nb", 0.673, 0.788, 0.7028], ["O", 0.785, 0.7539, 0.7406], ["Sc", 0.6652, 0.1033, 0.7231]]}, "definitions": "The barrier for holes is the channel's valence edge less the insulator's, and that for electrons is the insulator's conduction edge less the channel's. By our own rule, the glass's valence edge passes over one filled level for every 20 anions, which in oxides usually puts it 0.2 to 0.7 eV under the highest, and with nitrogen can put it further. Its conduction edge passes over up to as many empty levels that are spread over fewer than ten atoms.", "run_times": ["r²SCAN and HSE06 on the channel's crystal in our DFT code (8 atoms): 52 s on 16 vCPUs (AMD EPYC).", "melt, quench and vibrations of the glass with PET-MAD, 6 runs (105 atoms): 1,361 to 3,015 s each on 4 vCPUs (AMD EPYC, Intel Xeon).", "r²SCAN relaxation of the glass in our DFT code, 6 runs (105 atoms): 196 to 977 s each on 16 vCPUs (AMD EPYC, Intel Xeon).", "levels of the glass in our DFT code, once with HSE06 and twice with dielectric-dependent PBE0, 6 runs (105 atoms): 303 to 821 s each on 16 vCPUs (AMD EPYC, Intel Xeon).", "melt and quench of the insulator on the channel with PET-MAD, 10 runs (249 atoms): 720 to 1,982 s each on 16 vCPUs (AMD EPYC, Intel Xeon).", "r²SCAN relaxation of the stack in our DFT code, 10 runs (249 atoms): 350 to 1,482 s each on 16 vCPUs (AMD EPYC, Intel Xeon)."]}